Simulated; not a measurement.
{"formula": "BAs", "space_group": "F-43m", "property": "the electronic and static permittivities, Born charges and optical vibrations at Γ", "method": {"name": "the dielectric response, starting from the crystal as relaxed in PBE", "program": "our DFT code", "run_in": "PBE", "as_run": ["Our DFT code calculated the response to a field and the vibrations at Γ by perturbation theory in PBE, for the relaxed crystal. The k-mesh may be coarse for the vibrations. It wasn't refined further, since a small error in their forces would change the static permittivity by under 4%."], "by_quantity": ["birefringence: PBE, of the electrons alone, at long wavelengths; in size", "refractive index: PBE, of the electrons alone, at long wavelengths"], "in_general": "Perturbation theory gives the electronic permittivity and, except in most magnets, the Born charges. Where it can't take the ground state's functional, another stands in. Harmonic vibrations give the ions' part. Against measurements, r²SCAN's electronic permittivity was typically 5% off (HSE06's 2%), at worst 31% high or 66% low, and the top frequency 3%. Across 120 crystals, r²SCAN's static permittivity was typically 4% off below 20, and 21% above. Our DFT code gives the electrons' response and force constants. A repeat uses VASP. Our own scripts take slopes where runs give only forces or Berry phases, impose symmetry and sum rules, find the modes, and apply Gonze and Lee's formulas."}, "notes": ["Our DFT code calculated the response to a field and the vibrations at Γ by perturbation theory in PBE, for the relaxed crystal. The k-mesh may be coarse for the vibrations. It wasn't refined further, since a small error in their forces would change the static permittivity by under 4%."], "values": {"electronic_permittivity": 9.86, "static_permittivity": 9.9, "refractive_index": 3.14, "birefringence": 0, "lowest_optical_vibration_at_Γ_in_cm⁻¹": 678, "highest_vibration_at_Γ_without_the_longitudinal_shift_in_cm⁻¹": 678, "highest_vibration_at_Γ_with_the_longitudinal_shift_in_cm⁻¹": 681}, "structure": {"cell": {"a": 4.809}, "sites": [["B", "4a", 0, 0, 0], ["As", "4c", 0.25, 0.25, 0.25]], "relaxed_in": "PBE", "starting_structure": "a measured one from the Crystallography Open Database"}, "notes_on_the_results": {"notes": ["Electronic permittivity ε∞, with the ions held: 9.86. Well below the gap and above the vibrations, the mean gives a refractive index of 3.140.", "Born charges in e, as means over directions: B −0.44, As +0.44.", "Static permittivity, with the ions free and the cell held: 9.94. The ions' part comes from the vibration at 678 cm⁻¹, whose kinetic energy is 87% B and 13% As.", "Optical vibrations at Γ, without the longitudinal shift, in cm⁻¹: 678* (×3). Those marked * are infrared-active. With the field that a long polar wave brings, the highest frequency in any direction is 681 cm⁻¹."]}, "run_times": {"this_calculation": ["Our DFT code, PBE DFPT Γ-point phonons, permittivity and Born charges with their ground state (2 atoms, 7×7×7 k-mesh, 8×8×8 k-mesh for the field's response in a reduced basis): 19 s on 4 vCPUs (Intel Xeon)."]}}